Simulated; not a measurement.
{"formula": "YHfAu6", "space_group": "Pmm2", "property": "electric field gradients and quadrupole couplings", "method": {"name": "r²SCAN", "program": "dft", "known_error": "These runs use's own PAW data, which differ from the ground state's."}, "notes": ["The gradients are for atoms at rest. Vzz is the tensor's principal value of largest size. A coupling is the size of eQVzz/h, for the isotope's tabulated quadrupole moment Q (Stone, IAEA, INDC(NDS)-0833, 2021). A site's number counts its element's sites in the structure's order.", "Spin–orbit coupling is left out, which can move the gradients at and beside Hf and Au. In our tests it moved some heavy elements' by next to nothing, and Bi's in Bi₂Se₃ by over half."], "caution": "Some of these results are doubtful; see the notes after them.", "structure": {"cell": {"a": 4.894, "b": 6.166, "c": 4.998}, "sites": [["Y", "1a", 0, 0, 0], ["Hf", "1d", 0.5, 0.5, 0.3158], ["Au", "1b", 0, 0.5, 0.0062], ["Au", "1c", 0.5, 0, 0.3346], ["Au", "2g", 0, 0.2664, 0.4971], ["Au", "2h", 0.5, 0.2584, 0.8225]], "relaxed_in": "r²SCAN", "starting_structure": "a calculated one from the Open Quantum Materials Database"}, "values": {"sites": {"Y": {"Vzz_1e21_V_per_m2": -1.64, "asymmetry": 0.29}, "Hf": {"Vzz_1e21_V_per_m2": -1.17, "asymmetry": 0.53, "isotope": "177Hf", "quadrupole_coupling_size_MHz": 95.3, "highest_NQR_line_MHz": 19.8}, "Au1": {"Vzz_1e21_V_per_m2": -10.4, "asymmetry": 0.72, "Vzz_axis": "along c", "isotope": "197Au", "quadrupole_coupling_size_MHz": 137, "highest_NQR_line_MHz": 74.2}, "Au2": {"Vzz_1e21_V_per_m2": 12.0, "asymmetry": 0.4, "Vzz_axis": "along a", "isotope": "197Au", "quadrupole_coupling_size_MHz": 159, "highest_NQR_line_MHz": 81.7}, "Au3": {"Vzz_1e21_V_per_m2": 6.79, "asymmetry": 0.65, "Vzz_axis": "at 85° to its shortest bond (to Au)", "isotope": "197Au", "quadrupole_coupling_size_MHz": 89.8, "highest_NQR_line_MHz": 47.9}, "Au4": {"Vzz_1e21_V_per_m2": 6.67, "asymmetry": 0.85, "Vzz_axis": "towards a neighbouring Au", "isotope": "197Au", "quadrupole_coupling_size_MHz": 88.2, "highest_NQR_line_MHz": 49.1}}}, "ground_state": {"method": "r²SCAN", "program": "dft", "energy_above_hull_meV_per_atom": 1, "magnetic_order": "none"}, "notes_on_the_results": {"notes": ["By Löwdin's projections in the DFT code, Au1's d orbitals hold 9.64 electrons, and dxy + dx²−y² − (dxz + dyz)/2 − dz² is −0.01, with z along the axis of Vzz; Au2's d orbitals hold 9.65 electrons, and dxy + dx²−y² − (dxz + dyz)/2 − dz² is −0.01, with z along the axis of Vzz; Au3's d orbitals hold 9.65 electrons, and dxy + dx²−y² − (dxz + dyz)/2 − dz² is −0.03, with z along the axis of Vzz. These counts move charge from anions to cations, so they compare only between sites with like neighbours, and to about 0.03 electron. A positive imbalance makes Vzz more positive, but uneven p orbitals, which aren't counted, often outweigh it.", "The gradient at Au1, Au2, Au3 and Au4 is less sure than the known error says. Those of linear gold(I) were 11 to 38% too small, and those of square-planar gold(III) up to 1.9 mm/s off, most of all where the measured one is near zero.", "At Y and Hf, a coarser mesh of k-points may change the gradient by up to a quarter, or by 0.04 × 10²¹ V/m² where it is small.", "Where the asymmetry is near 1, Vzz's sign and axis say little."]}, "run_times": {"this_property": ["r²SCAN single point with electric field gradients (8 atoms, 2,592 k-points): 3.4 min on 4 vCPUs (Intel Xeon).", "r²SCAN single point with electric field gradients on a coarser k-mesh as a check (8 atoms, 1,260 k-points): 2.0 min on 4 vCPUs (Intel Xeon).", "r²SCAN single point (8 atoms, 588 k-points): 70 s on 4 vCPUs (AMD EPYC).", "Together these used 26 vCPU-minutes."]}}